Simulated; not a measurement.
{"formula": "HfNbSn", "space_group": "I4/mmm", "property": "Bader charges", "method": {"name": "r²SCAN, with Bader's analysis of the density", "program": "our DFT code", "known_error": "In our tests on over 100 crystals, our DFT code's and VASP's mean charges of an element differed by 0.01 e in the median, and by about 0.3 e at most, in perchlorates, where our DFT code's match a calculation with all the electrons."}, "notes": ["A Bader charge is not an oxidation state: in a salt it's usually smaller, and in an alloy it also counts how the atoms share the space.", "Our own script averages the atoms' charges, and gives any maximum of the density on a bond between two like atoms of a non-metal or metalloid to those atoms.", "Electrons between the atoms, as in an electride, count as an atom's unless the density has a maximum there.", "The values leave out spin–orbit coupling."], "structure": {"cell": {"a": 4.05, "c": 15.275}, "sites": [["Hf", "4e", 0, 0, 0.1697], ["Nb", "4c", 0, 0.5, 0], ["Sn", "4e", 0, 0, 0.3609]], "relaxed_in": "r²SCAN", "starting_structure": "a calculated one from the Alexandria database"}, "values": {"mean_charges_e": {"Hf": 1.27, "Nb": 0.29, "Sn": -1.56}, "mean_basin_volumes_Å3": {"Hf": 17.0, "Nb": 18.0, "Sn": 27.6}}, "ground_state": {"method": "r²SCAN", "program": "our DFT code", "energy_above_hull_meV_per_atom": 0, "magnetic_order": "none"}, "run_times": {"this_property": ["Our DFT code, r²SCAN single point with Bader charges (6 atoms, 800 k-points): 21 s on 4 vCPUs (AMD EPYC)."]}}